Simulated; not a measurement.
{"formula": "SrCu2GaAl2", "space_group": "Cmcm", "property": "orbital make-up of the electronic states", "method": {"name": "r²SCAN, with Löwdin's projections of the states", "program": "our DFT code", "known_error": "In our tests on 61 crystals, our DFT code and VASP agreed within 0.05 eV on a centre and 1 point on a share nine times in ten, but another choice of orbitals often changes a share by 10 to 60% of itself, and typically moves a centre by 0.1 eV, or by 0.3 for an early metal's d and 0.7 for a metal's p."}, "notes": ["Our DFT code projects the states on free atoms' orbitals, made orthogonal by Löwdin's method, and our own script averages over energy, so counts and shares are approximate.", "A shell's centre is the mean energy of the middle 80% of its filled states, over all its element's atoms, and its marks are the means around their 10% and 90% points. Its count includes its share of the bonds, so a formally empty shell has one too.", "Energies are from the Fermi level, and states are counted down to −12 eV, or −17 for Ga 4s, Ga 4p and Al 3p. A shell may have gaps between its marks, so its centre is a mean and needn't be a level. Weight in a distant band can pull a mark far out, and the centre too.", "Densities of states are of both spins, and are converged to about 5%, except beside narrow peaks and in dips. Those at the Fermi level are averaged over about 0.1 eV, so beside a steep edge they take in its tail.", "The rest of the states lies in shells that aren't named, such as most elements' outer s, or in no orbital, as between the atoms. Most metals' empty p shells aren't projected on, so their neighbours' counts and shares take in part of that weight.", "The empty d shell of Sr is projected on for the shares, and not for the counts.", "The d shell of Sr is wide enough to take in part of the neighbours' states, so its weight at the Fermi level can be too high."], "structure": {"cell": {"a": 10.449, "b": 8.116, "c": 5.138}, "sites": [["Sr", "4c", 0, 0.1655, 0.25], ["Cu", "8e", 0.2951, 0, 0], ["Ga", "4c", 0, 0.5746, 0.25], ["Al", "8g", 0.1974, 0.7718, 0.25]], "relaxed_in": "r²SCAN", "starting_structure": "a calculated one from the Open Quantum Materials Database"}, "values": {"filled_shells": {"Cu 3d": {"electrons_per_atom": 9.7, "centre_eV": -3.79, "lower_mark_eV": -4.8, "upper_mark_eV": -2.8}, "Ga 4s": {"electrons_per_atom": 1.1, "centre_eV": -7.14, "lower_mark_eV": -9.9, "upper_mark_eV": -2.5}, "Ga 4p": {"electrons_per_atom": 2.7, "centre_eV": -3.44, "lower_mark_eV": -7.7, "upper_mark_eV": -0.8}, "Al 3p": {"electrons_per_atom": 2.6, "centre_eV": -3.1, "lower_mark_eV": -7.0, "upper_mark_eV": -0.7}}, "states_at_the_fermi_level_per_eV_per_atom": 0.17, "mean_states_per_eV_per_atom_in_ranges_from_the_fermi_level": {"−1.5 to 0 eV": 0.35, "−0.3 to 0 eV": 0.16, "0 to 0.3 eV": 0.19, "0 to 1.5 eV": 0.31}, "shares_at_the_fermi_level_percent": {"Al 3p": 41, "Sr 4d": 27, "Cu 3d": 10, "Ga 4p": 9, "Ga 4s": 1, "the rest": 12}, "states_at_the_fermi_level_per_eV_per_atom_of_its_element": {"Sr 4d": 0.28, "Cu 3d": 0.05, "Ga 4s": 0.013, "Ga 4p": 0.093, "Al 3p": 0.21}}, "ground_state": {"method": "r²SCAN", "program": "our DFT code", "energy_above_hull_meV_per_atom": 65, "magnetic_order": "none"}, "notes_on_the_results": {"notes": ["Within 1.5 eV of the Fermi level the density of states, per eV and atom and averaged over about 0.1 eV, is highest (0.55) at +1.10 eV. Within 1.5 eV of the Fermi level it is lowest (0.15) at −0.15 eV."]}, "run_times": {"this_property": ["Our DFT code, r²SCAN single point with density of states, 2 runs (12 atoms, 252 k-points, 1,300-point k-mesh for the density of states): 19 to 27 s each on 16 vCPUs (AMD EPYC).", "Of these, the runs added for the analysis of the shells (methods run: r²SCAN) used 5.1 vCPU-minutes.", "Of these, the runs added for the analysis of the Fermi level (methods run: r²SCAN) used 7.2 vCPU-minutes.", "A calculation may also rest on runs that weren't added for it."]}}